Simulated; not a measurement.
{"material": "amorphous In₆₄Sn₂₉Ga₇ oxide", "nominal_atomic_percent": {"Ga": 2.65, "In": 24.2, "O": 62.19, "Sn": 10.96}, "how_its_cells_were_made": "The learned potential PET-MAD-S 1.6 cooled 6 melts of about 100 atoms (starting temperature 3500 to 3900 K) at 78 to 260 K/ps, with its pressure corrected to DFT's, to 45% of their starting temperature, and then to 300 K in a few ps. VASP, in r²SCAN+rVV10 without spin, then relaxed each glass's atoms and volume at 0 K. Springs kept the hot anions from pairing. So fast a quench leaves more disorder than a real glass has, and the composition may really crystallise or unmix.", "cell": "Number 3 of 6. One cell's values scatter about the glass's.", "atoms_in_the_cell": {"Ga": 3, "In": 23, "O": 61, "Sn": 11}, "structure": {"method": "A learned potential's quench, last relaxed in r²SCAN+rVV10 by our DFT code.", "cubic_cell_side_angstrom": 10.838, "positions_angstrom": {"Ga": [[3.07, 2.78, 1.83], [4.52, 4.85, 4.24], [3.99, 0.97, 6.28]], "In": [[0.13, 6.72, 6.27], [1.88, 5.14, 10.41], [0.61, 0.35, 7.63], [5.85, 4.16, 0.92], [8.95, 2.74, 10.31], [10.69, 2.96, 2.54], [4.2, 7.03, 2.01], [0.6, 8.22, 0.08], [8.64, 9.74, 10.43], [6.09, 0.87, 0.5], [3.68, 2.63, 9.37], [4.55, 10.29, 3.21], [7.83, 4.86, 3.64], [1.2, 6.09, 2.89], [8.75, 7.23, 8.41], [5.37, 6.29, 9.31], [9.24, 5.67, 0.51], [3.35, 5.16, 7.1], [8.66, 0.36, 2.86], [8.41, 9.67, 5.99], [6.61, 1.84, 8.35], [3.06, 8.84, 5.66], [6.09, 2.18, 3.72]], "O": [[3.28, 6.06, 9.04], [8.4, 6.41, 2.3], [4.36, 10.07, 6.7], [7.23, 3.29, 2.28], [7.03, 0.11, 7.34], [6.51, 0.4, 2.43], [0.34, 8.23, 2.19], [10.66, 1.05, 3.46], [2.33, 7.13, 6.55], [3.13, 6.06, 3.6], [10.82, 2.71, 6.5], [4.67, 8.48, 4.28], [9.99, 9.56, 4.21], [1.29, 4.82, 6.37], [7.81, 0.93, 10.05], [2.41, 0.89, 9.77], [4.25, 9.09, 1.55], [5.1, 10.54, 9.9], [7.74, 6.0, 5.44], [9.75, 8.3, 6.96], [7.79, 4.38, 10.66], [9.71, 1.62, 1.06], [1.74, 3.33, 3.46], [4.56, 8.07, 8.47], [8.86, 9.55, 1.65], [7.14, 6.0, 8.31], [1.73, 9.49, 7.37], [5.7, 2.59, 10.23], [9.79, 5.49, 7.52], [10.57, 6.72, 4.25], [9.36, 3.46, 4.23], [10.69, 4.91, 1.83], [2.15, 1.32, 6.3], [9.68, 0.41, 6.56], [4.57, 1.05, 4.54], [9.41, 7.55, 10.48], [10.63, 1.94, 9.06], [2.07, 3.77, 8.63], [5.41, 6.15, 0.52], [10.55, 4.4, 10.05], [2.46, 8.84, 10.23], [5.15, 4.38, 8.11], [1.49, 10.54, 1.28], [2.45, 9.96, 4.02], [7.79, 1.04, 4.65], [1.39, 2.55, 1.03], [2.16, 6.58, 1.05], [3.62, 3.74, 5.54], [0.86, 6.93, 9.21], [7.64, 8.63, 4.12], [6.29, 3.82, 4.97], [5.03, 6.01, 5.95], [10.65, 10.16, 9.95], [5.79, 6.05, 3.35], [7.9, 3.1, 7.22], [7.33, 8.73, 9.25], [3.99, 1.05, 1.47], [3.52, 3.86, 0.29], [4.54, 3.52, 2.75], [6.78, 8.42, 6.6], [4.64, 1.81, 7.73]], "Sn": [[3.38, 10.36, 0.18], [1.74, 3.08, 5.4], [2.48, 7.92, 8.49], [6.66, 4.81, 6.75], [0.14, 4.0, 8.08], [6.24, 7.39, 4.94], [0.75, 10.12, 3.11], [9.28, 7.99, 3.12], [9.04, 2.15, 5.75], [5.83, 9.52, 8.06], [0.62, 1.04, 10.8]]}}, "density": {"method": "The volume that VASP's r²SCAN+rVV10 gave after the learned potential's quench.", "known_error": "It was 4% from the measured density (root mean square) in 45 oxide glasses and dense films.", "g_per_cm3": 6.69}, "thermal_conductivity": {"method": "Calculated by the harmonic theory of Allen and Feldman, in r²SCAN+rVV10 without spin, by our plane-wave PAW DFT code. That relaxed the cell's atoms again at its volume, to 0.003 eV/Å, and found its force constants by perturbation theory, at 500 eV and Γ. They were interpolated to 4×4×4 wavevectors, with the long-ranged forces of the Born charges. A mode's diffusivity sums its couplings to the others by the heat flux, and we gave that sum's delta function a Gaussian's standard deviation of 1 meV, which is four spacings of the lower half of the modes. The modes have Bose–Einstein statistics, and the structure is frozen at every temperature. Anharmonicity, the long free paths of sound waves, any electrons' heat and a film's interfaces are left out.", "known_error": "It usually reads low, and it failed its check on films. For about 55 bulk oxide glasses at room temperature, it gave a median 0.8 of the measured value, and 0.65 to 1.1 for eight in ten. About a quarter of those were measured as diffusivities, which we multiplied by our own heat capacities. For 19 oxide and nitride films the median was 0.8 too, but that range was 0.5 to 1.6, and it predicted the changes between one laboratory's films no better than assuming none. In–Zn and In–Ga–Zn oxides read 0.45 to 0.75, and no oxide of Hf or Zr could be checked. Other temperatures are nearly unchecked, and the cold values can be much lower still, as Si₃N₄'s was at 100 K.", "cautions": ["Some of these results are doubtful; see the notes after them."], "at_300_k_w_per_m_k": 0.769, "along_x_y_and_z_at_300_k_w_per_m_k": [0.778, 0.777, 0.75], "by_temperature_w_per_m_k": {"100 K": 0.433, "150 K": 0.566, "200 K": 0.66, "250 K": 0.724, "300 K": 0.769, "400 K": 0.823, "500 K": 0.852, "600 K": 0.869}, "notes_on_the_results": {"cautions": ["In this cell, some interpolated modes away from Γ are imaginary, and are left out."]}}, "dielectric_response": {"method": "Perturbation theory in r²SCAN+rVV10 by our DFT code, on a shifted 2×2×2 mesh, with the ions' part from the harmonic modes at Γ. One soft mode can dominate that part in a cell.", "known_error": "These weren't themselves checked against measurements. In 356 oxide cells both constants were a median 2% above those of a method in VASP, whose static constant erred by about 25% against measured oxides. That one was 1.6 to 1.8 times too high for five of nine films with much La or Zr, and only 0.4 to 0.6 of the four highest measured constants, those of Nb₂O₅, SrTa₂O₆, LaLuO₃ and a bismuth borate.", "electronic_dielectric_constant": 4.45, "static_dielectric_constant": 18.6, "mean_born_charges_e": {"Ga": 3.13, "In": 3.31, "O": -2.13, "Sn": 4.03}}, "notes_on_the_results": {"remarks": ["3 of the 6 melts showed Bragg peaks at first, and ended amorphous only when cooled again, faster."]}, "run_times": ["r²SCAN+rVV10 relaxation, perturbation theory with a field and Allen–Feldman sums in our DFT code (98 atoms): 638 s on 16 vCPUs (AMD EPYC)."]}